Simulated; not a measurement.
{"formula": "Y5ScMg4", "space_group": "P4/mmm", "property": "orbital make-up of the electronic states", "method": {"name": "r²SCAN, with Löwdin's projections of the states", "program": "our DFT code", "known_error": "In our tests on 61 crystals, our DFT code and VASP agreed within 0.05 eV on a centre and 1 point on a share nine times in ten, but another choice of orbitals often changes a share by 10 to 60% of itself, and typically moves a centre by 0.1 eV, or by 0.3 for an early metal's d and 0.7 for a metal's p."}, "notes": ["Our DFT code projects the states on free atoms' orbitals, made orthogonal by Löwdin's method, and our own script averages over energy, so counts and shares are approximate.", "The remaining notes are on the crystal's structure and ground state.", "r²SCAN can give a metal moments that are too large, or that the real one lacks, and can choose the wrong order."], "caution": "Some of these results are doubtful; see the notes after them.", "values": {"filled_shells": null, "shares_at_the_fermi_level_percent": null}, "structure": {"cell": {"a": 3.753, "c": 19.921}, "sites": [["Y", "1a", 0, 0, 0], ["Y", "2g", 0, 0, 0.1957], ["Y", "2g", 0, 0, 0.3947], ["Sc", "1d", 0.5, 0.5, 0.5], ["Mg", "2h", 0.5, 0.5, 0.0982], ["Mg", "2h", 0.5, 0.5, 0.2949]], "relaxed_in": "r²SCAN", "starting_structure": "a calculated one from the Alexandria database"}, "ground_state": {"method": "r²SCAN", "program": "our DFT code", "energy_above_hull_meV_per_atom": 21, "magnetic_order": "antiferromagnetic"}, "notes_on_the_results": {"notes": ["A run for this analysis departs from the ground state's: a moment differs by 0.15 μB. So one of the two isn't converged, or they are in different states. For that reason its figures, which follow, don't count as the crystal's values. Filled states per atom, of the shells that this analysis covers, with their centre, and in brackets their mean energies around the 10% and the 90% mark: Y 4d, 2.4 electrons at −1.02 eV (−2.63 to −0.14); Sc 3d, 1.7 electrons at −0.72 eV (−1.79 to −0.12). Energies are from the Fermi level, and states are counted down to −17 eV. A shell may have gaps between its marks, and a little weight in a distant band can pull either one far out. The d shells of Y and Sc are wide enough to take in part of their neighbours' states, so their counts can be too high.", "A run for this analysis departs from the ground state's: a moment differs by 0.15 μB. So one of the two isn't converged, or they are in different states. For that reason its figures, which follow, don't count as the crystal's values. States at the Fermi level, per eV and per atom of each element: Y 4d 1.247 and Sc 3d 1.159. So the states there are 66% Y 4d, 12% Sc 3d and 22% in other orbitals. The d shells of Y and Sc are wide enough to take in part of their neighbours' states, so their shares can be too high. All the states, of both spins, per eV and atom: 0.945 at the Fermi level. Below it they average 1.273 over 0.3 eV and 0.926 over 1.5 eV, and above it 1.058 and 0.917. Within 1.5 eV of the Fermi level, and averaged over about 0.1 eV, that density is highest (1.30) at −0.15 eV. It is lowest (0.51) at the lower end of that range."]}, "run_times": {"this_property": ["Our DFT code, r²SCAN single point with density of states, 2 runs (20 atoms, 972-point k-mesh for the density of states, spin-polarised): 2.4 min (300 k-points) and 4.0 min (588 k-points) on 16 vCPUs (AMD EPYC)."]}}